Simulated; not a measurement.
{"formula": "Sr2YAgCu2O7", "space_group": "Ima2", "property": "magnetic ground state among collinear orders", "method": {"name": "r²SCAN", "program": "dft", "known_error": "On oxides and halides that come out as metals without a U in our tests, it told rightly whether a magnet has a net moment or is an antiferromagnet in 25 of 44, and gave moments to 32 of 38 that have no magnetic order. Its competing phases and elements may have used any of our builds. Put on one zero, their energies agreed within 0.13 meV per atom in nine of ten, but about one magnetic run in fifty ended in another state."}, "notes": ["The moments are spins alone, and a site's is that within a sphere whose radius is about 0.4 of its atom's shortest bond.", "r²SCAN binds monovalent Cu in oxides too weakly against divalent Cu and the metal, by about 0.1 eV for each Cu atom in our test against measurement. So it makes Cu₂O unstable against CuO and Cu, though the real one is stable.", "Without a U, r²SCAN can turn an insulating oxide or halide with moments into a metal.", "r²SCAN can give a metal moments that are too large, or that the real one lacks, and can choose the wrong order."], "caution": "Some of these results are doubtful; see the notes after them.", "structure": {"cell": {"a": 23.729, "b": 5.328, "c": 5.335}, "sites": [["Ag", "4b", 0.25, 0.0163, 0], ["Sr", "8c", 0.1507, 0.5005, 0.0128], ["Y", "4a", 0, 0, 0.5102], ["Cu", "8c", 0.0728, 0.0002, 0.0108], ["O", "4b", 0.25, 0.0293, 0.5792], ["O", "8c", 0.0604, 0.2499, 0.7604], ["O", "8c", 0.061, 0.7498, 0.2603], ["O", "8c", 0.1636, 0.0031, 0.0118]], "relaxed_in": "r²SCAN", "starting_structure": "a calculated one from the Alexandria database"}, "values": {"magnetic_order": "antiferromagnetic", "kind_of_order_is_decided_in_this_method": true, "net_moment_μB_per_formula_unit": 0.0, "site_moments_μB": {"Cu": [0.42, -0.42]}, "list_of_orders": [{"order": "the ground state's order (spins opposed in all of the Cu–Cu pairs at 3.49 Å, all at 3.76 Å and none at 8.42 Å)", "energy_meV_per_magnetic_atom": -23}, {"order": "spins opposed in none of the Cu–Cu pairs at 3.49 Å, all at 3.76 Å and all at 8.42 Å", "energy_meV_per_magnetic_atom": -19.6}, {"order": "spins opposed in none of the Cu–Cu pairs at 3.49 Å, all at 3.76 Å and none at 8.42 Å", "energy_meV_per_magnetic_atom": -17.4}, {"order": "parallel spins (0.1 μB on Cu)", "energy_meV_per_magnetic_atom": 0}]}, "ground_state": {"method": "r²SCAN", "program": "dft", "energy_above_hull_meV_per_atom": 77}, "notes_on_the_results": {"notes": ["By their coarse meshes of k-points, the list's energies can be several meV off.", "Spins are opposed in all of the Cu–Cu pairs at 3.46 Å and in all at 3.77 Å. The pairs that O bridges at over 140° are Cu–O–Cu at 3.77 Å (162 to 163°), all opposed.", "This is the lowest state found from ten collinear starts. The list's distances and energies, per Cu, are from rougher runs with fewer k-points, on the structure relaxed from parallel spins. With the two compared states relaxed and with the full k-points, this state lies 25 meV per Cu below the state without moments."]}}